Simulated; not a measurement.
{"formula": "InVSbF6", "space_group": "P3", "property": "infrared spectrum", "method": {"name": "r²SCAN+U+rVV10 (U = 1 eV on V), from the harmonic vibrations at Γ and the Born charges, with those charges from Berry phases, and with the electronic permittivity in HSE06", "program": "dft", "known_error": "In our tests of r²SCAN on 200 measured infrared and Raman lines of 41 crystals, half of the frequencies were within 1.6% and nine in ten within 7%, soft ones worst, but no intensity was compared with a measurement; none of those tests was on a magnet."}, "notes": ["In our tests HSE06's electronic permittivity was 5% below the measured one in MnO, and 7 to 25% below PBEsol+U's in four oxides.", "By symmetry, the optical modes are 8A + 8E, seen in both Raman and infrared spectra.", "Only a few kinds of bond are examined in naming a mode's motion, so it may also stretch others.", "The lines are at their harmonic, transverse frequencies. Stability away from Γ wasn't calculated. Intensities are areas, averaged over directions and for a mole of the formula as it's written. A relative one has the largest as 100. Brackets give the direction of the field that is absorbed. Only the main shares of the kinetic energy are given.", "The values leave out spin–orbit coupling.", "The remaining notes are on the crystal's structure and ground state.", "In our tests on five chlorides and bromides, the gap in r²SCAN with a U was up to 1.5 eV too narrow. We have tested no fluoride, whose gap may be several eV too narrow.", "With spin–orbit coupling a gap in r²SCAN+U+rVV10 is usually too narrow, so it needn't be nearer the real one than the gap without.", "r²SCAN+U+rVV10 can choose the wrong magnetic order, or give one to a crystal that really has none."], "caution": "The crystal's structure or ground state is in some doubt; see the notes after the results.", "structure": {"cell": {"a": 5.854, "c": 4.896}, "sites": [["In", "1a", 0, 0, 0], ["V", "1b", "1/3", "2/3", 0.5442], ["Sb", "1c", "2/3", "1/3", 0.4582], ["F", "3d", 0.0687, 0.7336, 0.3378], ["F", "3d", 0.4564, 0.0412, 0.7321]], "relaxed_in": "r²SCAN+U+rVV10 (U = 1 eV on V)", "starting_structure": "a calculated one from the Alexandria database"}, "values": {"infrared_active_lines": 16, "strongest_line_cm-1": 380, "its_intensity_km_per_mol": 1058, "total_intensity_km_per_mol": 2800, "highest_polar_longitudinal_frequency_cm-1": 512, "lines": [{"frequency_cm-1": 78, "symmetry": "E (⊥ c)", "relative_intensity": 37, "raman_active": true, "kinetic_energy": "F 71%, In 19%"}, {"frequency_cm-1": 85, "symmetry": "A (∥ c)", "relative_intensity": 0, "raman_active": true, "kinetic_energy": "In 48%, Sb 30%, F 21%"}, {"frequency_cm-1": 88, "symmetry": "E (⊥ c)", "relative_intensity": 0, "raman_active": true, "kinetic_energy": "In 47%, F 35%, Sb 16%"}, {"frequency_cm-1": 111, "symmetry": "A (∥ c)", "relative_intensity": 14, "raman_active": true, "kinetic_energy": "F 49%, V 24%, In 22%"}, {"frequency_cm-1": 141, "symmetry": "E (⊥ c)", "relative_intensity": 34, "raman_active": true, "kinetic_energy": "F 82%", "motion": "stretches Sb–F"}, {"frequency_cm-1": 165, "symmetry": "A (∥ c)", "relative_intensity": 0, "raman_active": true, "kinetic_energy": "F 89%"}, {"frequency_cm-1": 171, "symmetry": "E (⊥ c)", "relative_intensity": 13, "raman_active": true, "kinetic_energy": "F 75%, Sb 16%"}, {"frequency_cm-1": 179, "symmetry": "A (∥ c)", "relative_intensity": 1, "raman_active": true, "kinetic_energy": "F 66%, V 30%"}, {"frequency_cm-1": 230, "symmetry": "A (∥ c)", "relative_intensity": 6, "raman_active": true, "kinetic_energy": "F 91%", "motion": "stretches Sb–F"}, {"frequency_cm-1": 253, "symmetry": "E (⊥ c)", "relative_intensity": 2, "raman_active": true, "kinetic_energy": "F 60%, V 31%"}, {"frequency_cm-1": 311, "symmetry": "E (⊥ c)", "relative_intensity": 8, "raman_active": true, "kinetic_energy": "F 91%", "motion": "stretches V–F"}, {"frequency_cm-1": 376, "symmetry": "A (∥ c)", "relative_intensity": 15, "raman_active": true, "kinetic_energy": "F 73%, V 24%", "motion": "stretches V–F"}, {"frequency_cm-1": 380, "symmetry": "E (⊥ c)", "relative_intensity": 100, "raman_active": true, "kinetic_energy": "F 77%, V 19%", "motion": "stretches V–F and Sb–F"}, {"frequency_cm-1": 416, "symmetry": "A (∥ c)", "relative_intensity": 6, "raman_active": true, "kinetic_energy": "F 94%", "motion": "stretches V–F"}, {"frequency_cm-1": 420, "symmetry": "E (⊥ c)", "relative_intensity": 5, "raman_active": true, "kinetic_energy": "F 80%, V 16%", "motion": "stretches V–F and Sb–F"}, {"frequency_cm-1": 465, "symmetry": "A (∥ c)", "relative_intensity": 23, "raman_active": true, "kinetic_energy": "F 87%", "motion": "stretches Sb–F"}]}, "ground_state": {"method": "r²SCAN+U+rVV10", "program": "dft", "energy_above_hull_meV_per_atom": 248, "magnetic_order": "ferromagnetic", "kind_of_order_is_decided_in_this_method": false}, "notes_on_the_results": {"notes": ["The Born charges, as means over directions and each element's atoms, are 1.91 for In, 2.19 for V, 3.97 for Sb and −1.34 for F. A line's dipole needn't follow from the mean Born charges, since their principal values run from 1.42 to 2.58 for V and from −2.09 to −0.55 for F.", "The remaining notes are on the crystal's structure and ground state.", "The magnetic order is undecided, since the lowest states are too close to rank with confidence.", "The gap depends on the order: in r²SCAN+U+rVV10 and on the same k-points, another state, with opposed spins and no net moment, has a gap that is 0.11 eV wider."]}, "run_times": {"this_property": ["r²SCAN+U+rVV10 finite-difference Γ-point phonons with their ground state (9 atoms, 150 k-points, spin-polarised): 2.0 min on 16 vCPUs (AMD EPYC).", "r²SCAN+U+rVV10 single point with Berry-phase polarisation (9 atoms, 150 k-points, spin-polarised): 15 s on 4 vCPUs (AMD EPYC).", "r²SCAN+U+rVV10 single point with Berry-phase polarisation, 18 runs (9 atoms, 150 k-points, spin-polarised): 8 to 17 s each on 16 vCPUs (AMD EPYC), summing to 3.7 min.", "HSE06 single point (9 atoms, 36 k-points, spin-polarised): 16 s on 16 vCPUs (AMD EPYC).", "HSE06 DFPT permittivity and Born charges with their ground state (9 atoms, 36 k-points, further k-points of its own for the field's response, spin-polarised): 1.7 min on 16 vCPUs (AMD EPYC).", "Together these used 2.1 vCPU-hours."]}}